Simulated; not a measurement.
{"formula": "NaNiO2", "space_group": "C2/m", "property": "dielectric response", "method": {"name": "r²SCAN+U (U = 2.4 eV on Ni) finite displacements for the vibrations and the Born charges, by forces and Berry phases, and HSE06 perturbation theory for the electronic permittivity, at 0 K, in its magnetic order", "program": "dft", "known_error": "In our tests of this method on magnetic insulators in which HSE06 gave a value, most of them with a U, the electronic permittivity was typically 5% from the measured one (12 crystals, whose mean errors reached 10%), and the static one typically 7% (15, many measured at room temperature, whose mean errors reached 21%)."}, "notes": ["Perturbation theory here doesn't take r²SCAN with spin, so the electronic permittivity is HSE06's, on the same structure.", "The indices and the reflectance, at normal incidence, hold well below the gap and above the vibrations, and the polarisability is by Clausius and Mossotti's relation. A single permittivity is a mean over directions, and the single index and the reflectance follow from the mean electronic permittivity. The principal indices are listed lowest first, and the birefringence is their spread.", "Tensors have x along a and y in the plane of a and b, and a Born tensor is that of the atom at its site's listed position, with a row for each direction of the field.", "The listed frequencies are harmonic, at Γ and transverse, with each degenerate set given once. Stability away from Γ wasn't calculated.", "The remaining notes are on the crystal's structure and ground state.", "In our tests on oxides, the gap in r²SCAN with a U missed measured ones by 0.5 eV on average, and was about as often too wide as too narrow.", "r²SCAN+U can choose the wrong magnetic order, or give one to a crystal that really has none."], "caution": "Some of these results are doubtful; see the notes after them.", "values": {"static_permittivity": 8.83, "electronic_permittivity": 5.02, "ionic_permittivity": 3.81, "refractive_index": 2.24, "principal_refractive_indices": [1.793, 2.222, 2.63], "birefringence": 0.837, "reflectance_below_the_gap": 0.147, "electronic_polarisability_Å3_per_formula_unit": 5.38, "static_permittivity_tensor": [[9.54, 0, -0.26], [0, 11.3, 0], [-0.26, 0, 5.63]], "electronic_permittivity_tensor": [[4.9, 0, 0.26], [0, 6.92, 0], [0.26, 0, 3.25]], "born_charges_e": [{"site": "Na", "mean": 1.14, "tensor": [[0.94, 0, 0.21], [0, 0.95, 0], [0.03, 0, 1.53]]}, {"site": "Ni", "mean": 2.3, "tensor": [[2.47, 0, -0.36], [0, 3.71, 0], [0.05, 0, 0.72]]}, {"site": "O", "mean": -1.72, "tensor": [[-1.7, 0, 0.08], [0, -2.33, 0], [-0.04, 0, -1.13]]}], "infrared_active_frequencies_cm-1": [197, 197, 301, 353, 551, 613], "permittivity_that_each_adds": [0.02, 0.18, 0.59, 1.5, 1.29, 0.22], "other_optical_frequencies_cm-1": [344, 423, 576], "highest_polar_longitudinal_frequency_cm-1": 689}, "structure": {"cell": {"a": 5.338, "b": 2.831, "c": 5.572, "beta": 110.92}, "sites": [["Na", "2a", 0, 0, 0], ["Ni", "2d", 0, 0.5, 0.5], ["O", "4i", 0.2136, 0, 0.6975]], "relaxed_in": "r²SCAN+U (U = 2.4 eV on Ni)", "starting_structure": "a measured one from the Crystallography Open Database"}, "ground_state": {"method": "r²SCAN+U", "program": "dft", "energy_above_hull_meV_per_atom": 0, "magnetic_order": "antiferromagnetic"}, "notes_on_the_results": {"notes": ["Of the 3.81 that the ions add to the mean permittivity, 1.50 comes from the vibration at 353 cm⁻¹ (kinetic energy 69% O and 26% Ni), 1.29 from that at 551 cm⁻¹ (68% O and 31% Ni) and 0.59 from that at 301 cm⁻¹ (79% Na and 13% Ni). The lowest vibration that adds 0.1 or more is at 197 cm⁻¹ (79% Na and 17% Ni), and adds 0.18. The polar vibrations' mean frequency, weighted by what each adds and taken over inverse squares, is 367 cm⁻¹.", "The lowest optical vibration's kinetic energy is 75% Na and 24% Ni, and the highest one's 66% O and 33% Ni.", "Where the gap without exact exchange is narrow or closed, as it is here, HSE06's electronic permittivity can be far off.", "The structure's symmetry forbids piezoelectricity.", "For comparison, the crystal was relaxed again and calculated wholly in PBEsol, with a U of 6.2 eV on Ni. Its volume there is 0.9% larger. Its gap on the k-mesh is then 0.51 eV. That gives a mean electronic permittivity of 7.19 and a static one of 11.1, with the lowest vibration at 187 cm⁻¹. That relaxation, and any run in PBEsol with phonons or Berry phases, count in this record's times, but not in its values."]}, "run_times": {"this_property": ["r²SCAN+U finite-difference Γ-point phonons with their ground state (8 atoms, 270 k-points, spin-polarised): 54 s on 16 vCPUs (AMD EPYC).", "r²SCAN+U single point with Berry-phase polarisation, 9 runs (8 atoms, 637 k-points, spin-polarised): 9 to 23 s each on 16 vCPUs (AMD EPYC), summing to 2.6 min.", "HSE06 single point (8 atoms, 96 k-points, spin-polarised): 78 s on 16 vCPUs (AMD EPYC).", "HSE06 DFPT permittivity and Born charges with their ground state (8 atoms, 96 k-points, further k-points of its own for the field's response, spin-polarised): 1.9 min on 16 vCPUs (AMD EPYC).", "PBEsol+U single point, 6 runs (8 atoms, spin-polarised): from 3 s (60 k-points, light settings) to 12 s (432 k-points) on 4 vCPUs, summing to 45 s.", "PBEsol+U search for the lowest filling of the orbitals, 2 runs (8 atoms, 45 k-points, spin-polarised, light settings): 3 to 4 s each on 4 vCPUs (Intel Xeon).", "PBEsol+U relaxation (8 atoms, 240 k-points, spin-polarised, 6 steps): 22 s on 4 vCPUs (Intel Xeon Platinum 8488C).", "PBEsol+U single point with band energies, 3 runs (8 atoms, 432 k-points, spin-polarised): from 10 s (bands at 44 k-points) to 27 s (bands at 428 k-points) on 4 vCPUs, summing to 52 s.", "PBEsol+U DFPT Γ-point phonons, permittivity and Born charges with their ground state (8 atoms, 432 k-points, further k-points of its own for the field's response, spin-polarised): 59 s on 16 vCPUs (AMD EPYC).", "Together these used 2.2 vCPU-hours."]}}